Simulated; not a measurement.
{"formula": "ThFe4Al8", "space_group": "I4/mmm", "property": "magnetic moments under pressure", "method": {"name": "r²SCAN, from cells of slightly less and more volume with the shape and atoms relaxed, at 0 K", "program": "dft", "known_error": "In our tests of r²SCAN on three strongly magnetic metals, the net moment's fall with pressure was within 12% of the measured one in two of them, but three times too small in YFe₂, and in 29 crystals whose d ln m/d ln V was 1 or more, another meta-GGA found no magnetic order in half, and typically differed by a factor of two in the rest."}, "notes": ["The values leave out spin–orbit coupling.", "The remaining notes are on the crystal's structure and ground state.", "r²SCAN can give a metal moments that are too large, or that the real one lacks, and can choose the wrong order."], "values": {"log_moment_slope_with_log_volume": 1.66, "hydrostatic_bulk_modulus_GPa": 117}, "structure": {"cell": {"a": 8.841, "c": 5.008}, "sites": [["Th", "2a", 0, 0, 0], ["Fe", "8f", 0.25, 0.25, 0.25], ["Al", "8i", 0.3477, 0, 0], ["Al", "8j", 0.275, 0.5, 0]], "relaxed_in": "r²SCAN", "starting_structure": "a calculated one from the Materials Project"}, "ground_state": {"method": "r²SCAN", "program": "dft", "energy_above_hull_meV_per_atom": 0, "magnetic_order": "antiferromagnetic"}, "notes_on_the_results": {"notes": ["With 2% less and more volume (steps of 0.02 in ln V), and the shape and atoms relaxed, in the same magnetic order, the pressure changes by +2.44 and −2.24 GPa, which is a bulk modulus of 117 GPa. Each 1% of volume changes a by 0.33% and c by 0.34%.", "The integral of the spin density's size, which is 0.77 μB per atom, changes by −3.35% when squeezed and by +3.30% when stretched, so d ln m/d ln V is 1.66."]}, "run_times": {"this_property": ["r²SCAN relaxation in a fixed cell, 5 runs (13 atoms, 500 k-points, spin-polarised): from 24 s (2 steps) to 38 s (3 steps) on 16 vCPUs (AMD EPYC), summing to 2.8 min."]}}